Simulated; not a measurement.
{"formula": "Pd3P2S8", "space_group": "P-3m1", "property": "an insulator's band gap by Slater's half-occupation idea, a semilocal stand-in for GW", "method": {"name": "the DFT-1/2 method, starting from the crystal as relaxed in r²SCAN+rVV10", "program": "VASP 6.6.1; Quantum ESPRESSO 7.5 for the free atoms' tabulated potentials", "run_in": "PBEsol-1/2", "in_general": "Ferreira, Marques and Teles's method (2008) adds to PBEsol the change in an atom's potential on losing half an electron, cut off to give the widest gap. It is self-consistent, without spin–orbit coupling. Against Tran and Blaha's measured gaps (2017), ours average 0.3 eV too wide for 32 semiconductors (at worst 1.0), and too narrow for five wide-gap oxides (0.5), seven wide-gap halides (1.0), and copper(I) oxide and halides (0.9). Quantum ESPRESSO's atomic code gives that change in the potential, and VASP the levels. Our own scripts trim the change, add it to the PAW data, choose the shells and radii, and find the band edges.", "caveats": ["Its base functional and its rule for d shells were kept here partly because the alternatives overshot measured gaps further, and this crystal may have been among those compared."]}, "notes": ["In plain PBEsol, the valence top's projection on the atoms' orbitals is 61% Pd d and 33% S p. Half an electron was taken from each of Pd 4d and S 3p."], "caution": "Some of these results are doubtful; see the notes after them.", "structure": {"cell": {"a": 6.882, "c": 7.242}, "sites": [["Pd", "3e", 0.5, 0, 0], ["P", "2d", "1/3", "2/3", 0.3333], ["S", "2d", "1/3", "2/3", 0.5972], ["S", "6i", 0.1794, 0.8206, 0.1872]], "relaxed_in": "r²SCAN+rVV10", "starting_structure": "a measured one from the Crystallography Open Database"}, "values": {"band_gap_in_PBEsol-1/2_in_eV": 1.68, "excess_of_the_least_direct_gap_over_the_band_gap_in_PBEsol-1/2_in_eV": 0.16}, "notes_on_the_results": {"notes": ["Band gap in PBEsol-1/2, by VASP, on the structure that r²SCAN+rVV10 gave: 1.68 eV, indirect, from A to K. The least direct gap is 1.84 eV, at K.", "The radii were scanned on a coarser k-mesh, where plain PBEsol gives a gap of 1.43 eV. With Pd 4d's potential cut off at 1.58, 1.84 and 2.16 Å, the gap is 1.64, 1.68 and 1.60 eV, against 1.30 without it, so 1.81 Å was taken, at the peak of a curve through those. With S 3p's potential cut off at 1.28, 1.50 and 1.76 Å, the gap is 1.63, 1.68 and 1.62 eV, against 1.49 without it, so 1.49 Å was taken, at the peak of a curve through those.", "With the correction, the projection is 50% Pd d and 43% S p at the valence top, and 54% Pd d and 35% S p at the conduction bottom. Both edges have much Pd d in them. The correction lowers all of a shell's orbitals alike, so the method is unreliable for such a gap.", "Band gap in r²SCAN+rVV10 itself, by our DFT code in the ground state: 1.69 eV, indirect, from A to K."], "on_the_method": {"caveats": ["With the correction, the projection is 50% Pd d and 43% S p at the valence top, and 54% Pd d and 35% S p at the conduction bottom. Both edges have much Pd d in them. The correction lowers all of a shell's orbitals alike, so the method is unreliable for such a gap."]}}, "run_times": {"this_calculation": ["VASP, PBEsol-1/2 ground state and band-edge search, with the coarser runs that choose the correction (13 atoms, 48 k-points): 5.4 min on 16 vCPUs (AMD EPYC)."]}}